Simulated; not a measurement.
{"formula": "BaPd4Ga4", "space_group": "I4/m", "property": "Bader charges", "method": {"name": "r²SCAN, with Bader's analysis of the density", "program": "our DFT code", "known_error": "In our tests on over 100 crystals, our DFT code's and VASP's mean charges of an element differed by 0.01 e in the median, and by about 0.3 e at most, in perchlorates, where our DFT code's match a calculation with all the electrons."}, "notes": ["A Bader charge is not an oxidation state: in a salt it's usually smaller, and in an alloy it also counts how the atoms share the space.", "Our own script averages the atoms' charges, and gives any maximum of the density on a bond between two like atoms of a non-metal or metalloid to those atoms.", "Electrons between the atoms, as in an electride, count as an atom's unless the density has a maximum there."], "structure": {"cell": {"a": 8.831, "c": 4.515}, "sites": [["Ba", "2a", 0, 0, 0], ["Pd", "8h", 0.1247, 0.399, 0], ["Ga", "8h", 0.216, 0.6608, 0]], "relaxed_in": "r²SCAN", "starting_structure": "a calculated one from the Alexandria database"}, "values": {"mean_charges_e": {"Ba": 1.31, "Pd": -0.66, "Ga": 0.33}, "mean_basin_volumes_Å3": {"Ba": 28.2, "Pd": 20.2, "Ga": 16.7}}, "ground_state": {"method": "r²SCAN", "program": "our DFT code", "energy_above_hull_meV_per_atom": 38, "magnetic_order": "none"}, "run_times": {"this_property": ["Our DFT code, r²SCAN single point with Bader charges (9 atoms, 648 k-points): 32 s on 4 vCPUs (AMD EPYC)."]}}